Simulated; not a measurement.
{"formula": "Sr2RuIrO6", "space_group": "R-3", "property": "Bader charges", "method": {"name": "r²SCAN, with Bader's analysis of the density", "program": "our DFT code", "known_error": "In our tests on over 100 crystals, our DFT code's and VASP's mean charges of an element differed by 0.01 e in the median, and by about 0.3 e at most, in perchlorates, where our DFT code's match a calculation with all the electrons."}, "notes": ["A Bader charge is not an oxidation state: in a salt it's usually smaller, and in an alloy it also counts how the atoms share the space.", "Our own script averages the atoms' charges, and gives any maximum of the density on a bond between two like atoms of a non-metal or metalloid to those atoms.", "The values leave out spin–orbit coupling.", "The remaining notes are on the crystal's structure and ground state.", "The magnetic orders were compared without spin–orbit coupling, which is strong on Ru and Ir, and can change which is lowest.", "r²SCAN can choose the wrong magnetic order, or give one to a crystal that really has none."], "caution": "The crystal's structure or ground state is in some doubt; see the notes after the results.", "values": {"mean_charges_e": {"Sr": 1.63, "Ru": 1.94, "Ir": 1.66, "O": -1.14}, "mean_basin_volumes_Å3": {"Sr": 15.2, "Ru": 10.2, "Ir": 12.3, "O": 11.5}}, "structure": {"cell": {"a": 5.638, "c": 13.304}, "sites": [["Sr", "6c", 0, 0, 0.2506], ["Ru", "3a", 0, 0, 0], ["Ir", "3b", 0, 0, 0.5], ["O", "18f", 0.0054, 0.4385, 0.7496]], "relaxed_in": "r²SCAN", "starting_structure": "a calculated one from the Alexandria database"}, "ground_state": {"method": "r²SCAN", "program": "our DFT code", "energy_above_hull_meV_per_atom": 26, "magnetic_order": "ferromagnetic"}, "notes_on_the_results": {"notes": ["The remaining notes are on the crystal's structure and ground state.", "Without a U, the gap in r²SCAN of a compound with moments on an open d shell can be several times too narrow."]}, "run_times": {"this_property": ["Our DFT code, r²SCAN single point with Bader charges (10 atoms, 8×8×8 k-mesh, spin-polarised): 19 s on 16 vCPUs (AMD EPYC)."]}}